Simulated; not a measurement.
{"property": "core-level binding energies and their shifts (XPS)", "surface": "Ir(111), with a quarter layer of O in fcc hollows (2×2)", "species": "GaEt3 (triethylgallium), after a reaction on the surface. It is split into C2H5Ga (bonded to the surface's Ir and O), C2H5 (bonded to the surface's O) and C2H5 (bonded to the surface's Ir). Within the adsorbate 2 Ga–C bonds opened. Within the slab 2 Ir–O bonds opened.", "structure_from": "r²SCAN+rVV10 in our DFT code relaxed it, after a search with a learned potential. That search was for the whole adsorbate and met this product on the way, so other products may lie lower, and the barrier to it wasn't calculated. In that functional it lies at -3.93 eV from the clean slab and the free adsorbate.", "series": ["Core levels of the products of the adsorption of compounds of Ga on Ir(111), with a quarter layer of O in fcc hollows (2×2), changing the ligands", "Core levels of the products of the adsorption of GaEt3 on metals with adsorbed O, changing the metal, with its usual cover of O"], "slab": "The slab was cut from the bulk crystal, with 4 atomic layers. The lowest 2 are held at the bulk's places. Here its cell has 64 Ir, 4 O, Ga, 6 C and 15 H in all, on 1.02 nm², which makes 0.98 of the added species per nm².", "definition": "A binding energy is the energy that takes one electron out of that atom's core shell, with the other electrons relaxed and the nuclei held, as in the main line of an X-ray photoelectron spectrum (XPS). It counts from the Fermi level. For a shift from a gas, the clean face's work function is added. A shift is this line less the other, so that a positive one is a higher binding energy. Its initial-state part is the change in the depth of the shell's Kohn–Sham level without a hole, and its final-state part is the rest, which is negative where the hole is better screened. Satellites, multiplets and vibrations are left out.", "method": "Plane-wave PAW DFT in VASP 6.6.1, in r²SCAN, RPBE and PBEsol, all on that one structure, with a cutoff of 450 eV, real-space projectors, Gaussian smearing of 0.15 eV, a shifted 3×3 mesh, and the Coulomb kernel cut off across the vacuum. The PAW files are Ir, O, Ga_d, C and H. Each energy is the difference of two self-consistent total energies, with and without the hole (ΔSCF). The hole is spherical and has no spin, and the rest of the core is frozen. The runs have no spin. The electron goes to the Fermi level. Our own classical correction, for a charge and its mirror image with the calculated dipole, takes out the repulsion of the hole's periodic images. Charges are Bader's, from critic2, and count the hole's own. They're only a rough guide to a shift, since a hole makes its atom's basin swell, and the border between two atoms of one element moves easily. So a species' gain of Bader electrons overstates what the hole draws from the slab, most of all where its atom is bonded to the surface. A bond here is a distance within about 0.4 Å of the sum of two covalent radii.", "scale": "The calculation gives only differences, so each functional is made to match one measured line of each element, which no shift depends on: Ga 2p3/2 at 1116.4 eV from the Fermi level in gallium (as given by the X-Ray Data Booklet); C 1s at 290.84 eV in CH4 gas (as given by Wang and Chong, 2025); O 1s at 539.9 eV in H2O gas (as given by Ozaki et al., 2016); Ir 4f7/2 at 60.8 eV from the Fermi level in iridium (as given by the X-Ray Data Booklet).", "known_errors": "Our lab check was on faces of metals, clean and with atoms or small molecules. r²SCAN missed 19 measured shifts of the substrate's own top atoms by 0.07 eV on average, or 20% of their mean size (RPBE by 0.06 eV and PBEsol by 0.06 eV), and by 0.1 at most, and had the right sign in 15 of the 15 of 0.2 eV or more. It missed 34 binding energies by 0.20 eV on average, or 0.05% (RPBE by 0.26 eV and PBEsol by 0.27 eV), and by 0.7 at most. In a change of those from one species or surface to another it missed by 0.29 eV, or 23% of the changes' mean size. That met our own marks. It had no case like this one, with such a species on this sort of substrate, so these values' errors may be larger. The scale of Ga is set in a metallic crystal, and carries over to other materials less well. On such scales r²SCAN's binding energies of gases were off from measurements by -0.1 to +0.1 eV for Sn, -1.2 to -0.3 eV for Ti, -1.1 to -0.3 eV for Cr, +0.3 to +0.4 eV for Fe and +0.2 to +0.9 eV for Co (at most 0.3%), and no other element was tested. A distance between such a line and another element's has that error too, and shifts between like compounds should be surer. On the molecules by which we chose the PAW files, r²SCAN's shifts differed on average from those of all-electron PySCF, whose whole core relaxes, by 0.04 eV for Ga (2%; 4 molecules; 0.29 eV in the final-state part alone), 0.05 eV for C (1%; 10 molecules; 0.03 eV in the final-state part alone) and 0.03 eV for O (2%; 8 molecules; 0.05 eV in the final-state part alone). No all-electron calculation has tested the frozen core of Ir. In tests on Al, Cu or Ru, a line moved by 0.02 eV on average and 0.07 at most with the holes twice as far apart, at the same coverage (6 holes, in PBEsol); by 0.01 eV on average and 0.02 at most with a finer k-mesh (6 holes, in PBEsol); by 0.04 eV on average and 0.14 at most with a cutoff of 600 eV and exact projectors (6 holes, in r²SCAN). At the top of a tall species the holes' distance moved one by 0.11 eV. No thicker slab of a metal was tested. No shift of a surface species from a free molecule was checked against measurements, and such a one also has the error of the face's vacuum level. The lines are for this coverage, and include the field of the species in the other cells. In three PBEsol tests outside metals, a quarter of the coverage moved a line by 0.14 to 0.37 eV, or 14 to 27% of the species' change to the vacuum level. A line also depends on its structure: bonds 0.02 Å shorter moved one molecule's Hf 4f by 0.22 eV.", "substrate": {"about": "Its own lines are of a hole in a supercell of 64 atoms of the bulk crystal, at the slab's calculated lattice. The scales' crystals have lattices of their own, so even a pure metal's line can differ a little from the one that sets its scale.", "binding_energy_eV": {"Ir 4f7/2": {"r²SCAN": 60.81, "RPBE": 60.81, "PBEsol": 60.81}}, "clean_face's_work_function_eV": {"r²SCAN": 5.71, "RPBE": 5.47, "PBEsol": 5.73}, "work_function_with_the_species_in_r²SCAN_eV": 4.67}, "lines": [{"line": "Ga 2p3/2", "atom": "Ga1", "which_is": "Ga in C2H5Ga, bonded to C, and to O and 2 Ir of the surface", "atoms_like_it_with_itself": 1, "bond_lengths_ang": {"C": [1.96], "surface O": [1.94], "surface Ir": [2.5, 2.53]}, "height_over_the_clean_face's_outermost_heavy_atom_ang": 0.8, "binding_energy_eV": {"r²SCAN": 1116.08, "RPBE": 1116.09, "PBEsol": 1116.06}, "shifts": [{"from": "free GaEt3's Ga bonded to 3 C", "eV": {"r²SCAN": -0.97, "RPBE": -1.05, "PBEsol": -0.87}, "initial-state_part_in_r²SCAN_eV": 1.68, "final-state_part_in_r²SCAN_eV": -2.65}], "in_r²SCAN": {"bader_charge_without_and_with_the_hole_e": [1.14, 1.19], "species'_gain_of_bader_electrons_with_the_hole": 0.9, "correction_for_the_hole's_images_already_included_eV": -0.01}}, {"line": "C 1s", "atom": "C2", "which_is": "C in C2H5, bonded to 2 H and C, and to Ir of the surface", "atoms_like_it_with_itself": 1, "bond_lengths_ang": {"H": [1.09, 1.09], "C": [1.51], "surface Ir": [2.13]}, "height_over_the_clean_face's_outermost_heavy_atom_ang": 1.0, "binding_energy_eV": {"r²SCAN": 282.67, "RPBE": 282.8, "PBEsol": 282.87}, "shifts": [{"from": "free GaEt3's C bonded to 2 H, C and Ga", "eV": {"r²SCAN": -1.1, "RPBE": -1.18, "PBEsol": -1.0}, "initial-state_part_in_r²SCAN_eV": 1.59, "final-state_part_in_r²SCAN_eV": -2.69}], "in_r²SCAN": {"bader_charge_without_and_with_the_hole_e": [-0.13, -1.07], "species'_gain_of_bader_electrons_with_the_hole": 0.75, "correction_for_the_hole's_images_already_included_eV": -0.02}}, {"line": "C 1s", "atom": "C3", "which_is": "C in C2H5, bonded to 2 H and C, and to O of the surface", "atoms_like_it_with_itself": 1, "bond_lengths_ang": {"H": [1.1, 1.11], "C": [1.51], "surface O": [1.43]}, "height_over_the_clean_face's_outermost_heavy_atom_ang": 1.8, "binding_energy_eV": {"r²SCAN": 285.37, "RPBE": 285.39, "PBEsol": 285.37}, "shifts": [{"from": "free GaEt3's C bonded to 2 H, C and Ga", "eV": {"r²SCAN": 1.6, "RPBE": 1.41, "PBEsol": 1.5}, "initial-state_part_in_r²SCAN_eV": 3.24, "final-state_part_in_r²SCAN_eV": -1.64}], "in_r²SCAN": {"bader_charge_without_and_with_the_hole_e": [0.47, -0.58], "species'_gain_of_bader_electrons_with_the_hole": 0.92, "correction_for_the_hole's_images_already_included_eV": -0.06}}, {"line": "C 1s", "atom": "C4", "which_is": "C in C2H5Ga, bonded to 2 H, C and Ga", "atoms_like_it_with_itself": 1, "bond_lengths_ang": {"H": [1.09, 1.09], "C": [1.53], "Ga": [1.96]}, "height_over_the_clean_face's_outermost_heavy_atom_ang": 2.5, "binding_energy_eV": {"r²SCAN": 283.47, "RPBE": 283.59, "PBEsol": 283.63}, "shifts": [{"from": "free GaEt3's C bonded to 2 H, C and Ga", "eV": {"r²SCAN": -0.3, "RPBE": -0.39, "PBEsol": -0.24}, "initial-state_part_in_r²SCAN_eV": 1.67, "final-state_part_in_r²SCAN_eV": -1.97}], "in_r²SCAN": {"bader_charge_without_and_with_the_hole_e": [-0.33, -1.16], "species'_gain_of_bader_electrons_with_the_hole": 0.65, "correction_for_the_hole's_images_already_included_eV": -0.12}}, {"line": "C 1s", "atom": "C5", "which_is": "C in C2H5, bonded to 3 H and C", "atoms_like_it_with_itself": 2, "bond_lengths_ang": {"H": [1.09, 1.09, 1.1], "C": [1.51]}, "height_over_the_clean_face's_outermost_heavy_atom_ang": 1.9, "binding_energy_eV": {"r²SCAN": 283.46, "RPBE": 283.57, "PBEsol": 283.52}, "shifts": [{"from": "free GaEt3's C bonded to 3 H and C", "eV": {"r²SCAN": -1.15, "RPBE": -1.23, "PBEsol": -1.09}, "initial-state_part_in_r²SCAN_eV": 1.04, "final-state_part_in_r²SCAN_eV": -2.19}], "in_r²SCAN": {"bader_charge_without_and_with_the_hole_e": [-0.01, -1.12], "species'_gain_of_bader_electrons_with_the_hole": 0.57, "range_of_the_like_atoms'_initial-state_shifts_from_this_one_eV": [0.0, 0.17], "correction_for_the_hole's_images_already_included_eV": -0.06}}, {"line": "C 1s", "atom": "C6", "which_is": "C in C2H5Ga, bonded to 3 H and C", "atoms_like_it_with_itself": 1, "bond_lengths_ang": {"H": [1.09, 1.09, 1.1], "C": [1.53]}, "height_over_the_clean_face's_outermost_heavy_atom_ang": 2.4, "binding_energy_eV": {"r²SCAN": 284.03, "RPBE": 284.14, "PBEsol": 284.07}, "shifts": [{"from": "free GaEt3's C bonded to 3 H and C", "eV": {"r²SCAN": -0.58, "RPBE": -0.66, "PBEsol": -0.54}, "initial-state_part_in_r²SCAN_eV": 1.24, "final-state_part_in_r²SCAN_eV": -1.82}], "in_r²SCAN": {"bader_charge_without_and_with_the_hole_e": [0.07, -1.09], "species'_gain_of_bader_electrons_with_the_hole": 0.48, "correction_for_the_hole's_images_already_included_eV": -0.13}}, {"line": "O 1s", "atom": "O7", "which_is": "surface O bonded to Ir, and to C and Ga of the species", "atoms_like_it_with_itself": 1, "bond_lengths_ang": {"Ir": [2.16], "species C": [1.43], "species Ga": [1.94]}, "height_over_the_clean_face's_outermost_heavy_atom_ang": 1.0, "binding_energy_eV": {"r²SCAN": 530.58, "RPBE": 530.64, "PBEsol": 530.82}, "in_r²SCAN": {"bader_charge_without_and_with_the_hole_e": [-1.11, -0.72], "correction_for_the_hole's_images_already_included_eV": -0.02}}, {"line": "Ir 4f7/2", "atom": "Ir8", "which_is": "surface Ir bonded to 9 Ir, and to Ga of the species", "atoms_like_it_with_itself": 2, "bond_lengths_ang": {"Ir": "2.64 to 2.78", "species Ga": [2.53]}, "height_over_the_clean_face's_outermost_heavy_atom_ang": -1.2, "binding_energy_eV": {"r²SCAN": 60.44, "RPBE": 60.43, "PBEsol": 60.44}, "shifts": [{"from": "the substrate's own line", "eV": {"r²SCAN": -0.37, "RPBE": -0.37, "PBEsol": -0.37}, "initial-state_part_in_r²SCAN_eV": -0.46, "final-state_part_in_r²SCAN_eV": 0.09}], "in_r²SCAN": {"bader_charge_without_and_with_the_hole_e": [-0.21, -0.36], "correction_for_the_hole's_images_already_included_eV": 0.0}}, {"line": "Ir 4f7/2", "atom": "Ir9", "which_is": "surface Ir bonded to 9 Ir, and to C of the species", "atoms_like_it_with_itself": 1, "bond_lengths_ang": {"Ir": "2.71 to 2.79", "species C": [2.13]}, "height_over_the_clean_face's_outermost_heavy_atom_ang": -1.1, "binding_energy_eV": {"r²SCAN": 60.31, "RPBE": 60.33, "PBEsol": 60.34}, "shifts": [{"from": "the substrate's own line", "eV": {"r²SCAN": -0.5, "RPBE": -0.47, "PBEsol": -0.47}, "initial-state_part_in_r²SCAN_eV": -0.6, "final-state_part_in_r²SCAN_eV": 0.1}], "in_r²SCAN": {"bader_charge_without_and_with_the_hole_e": [0.08, -0.1], "correction_for_the_hole's_images_already_included_eV": 0.0}}], "agreement_of_the_functionals": {"shifts_whose_sign_they_agree_on": 8, "shifts_whose_sign_they_disagree_on": 0, "their_mean_span": "0.12 eV, or 15% of the shifts' mean size"}, "clean_face's_top_atoms'_binding_energies_in_r²SCAN_eV": ["O bonded to 3 Ir, 0.0 Å deep: 530.22", "Ir bonded to O and 9 Ir, 1.2 Å deep: 60.71", "Ir bonded to 9 Ir, 1.3 Å deep: 60.08", "Ir bonded to 12 Ir, 3.4 Å deep: 60.88"], "structure": {"about": "In Å, with z along the outward normal. The atoms with lines are numbered, and the rest of the species and the slab's nearest atoms follow.", "cell_ang": [[10.844, 0.0, 0.0], [-5.422, 9.391, 0.0], [0.0, 0.0, 22.0]], "atoms": ["Ga1 0.00 0.00 0.00", "C2 0.63 3.72 0.17", "C3 2.74 0.32 0.92", "C4 -0.79 -0.59 1.70", "C5 -0.53 3.25 1.03", "C6 -2.26 -0.92 1.52", "O7 1.71 0.91 0.11", "Ir8 -0.85 1.16 -2.08", "Ir9 0.52 3.49 -1.94", "H -2.70 -1.30 2.45", "H -2.84 -0.06 1.20", "H -2.40 -1.71 0.76", "H -0.22 -1.46 2.02", "H -0.63 0.21 2.44", "C 3.67 1.38 1.47", "H 4.47 0.92 2.04", "H 4.11 1.96 0.66", "H 3.12 2.07 2.12", "H 3.30 -0.42 0.32", "H 2.25 -0.23 1.73", "H -0.80 2.21 0.84", "H -0.24 3.32 2.09", "H -1.43 3.84 0.89", "H 1.54 3.18 0.42", "H 0.80 4.78 0.35", "Ir 1.92 1.15 -2.03", "O -2.19 5.09 -0.83", "Ir 0.52 -1.24 -2.11", "Ir 3.22 -1.20 -2.11", "Ir -2.19 3.43 -2.04", "Ir -3.50 1.17 -2.04", "Ir 0.53 1.94 -4.23", "Ir -2.16 -1.19 -2.10", "Ir -2.20 1.94 -4.28", "Ir -0.82 -0.41 -4.27", "O 3.24 5.08 -0.79", "Ir -0.77 5.89 -2.04", "Ir 3.26 3.47 -2.05", "Ir 1.84 5.88 -2.05", "Ir -0.82 4.27 -4.26", "Ir 1.87 4.26 -4.26", "O -4.89 0.35 -0.79", "Ir 4.58 1.18 -2.05"]}, "run_times": ["the ground state of a slab in VASP, in PBEsol and then RPBE and then r²SCAN (90 atoms): 2,098 s on 16 vCPUs (AMD EPYC).", "a core hole of a slab in VASP, in PBEsol and then RPBE and then r²SCAN, 9 runs (90 atoms): 1,915 to 3,551 s each on 16 vCPUs (AMD EPYC, Intel Xeon)."]}